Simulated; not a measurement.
{"film": "TiSi2", "face": "C49-TiSi₂(021)", "precursor": "TiI4", "co_reactants": ["SiH4", "H2"], "about": "A calculated cycle of thermal atomic layer deposition (ALD), in growth on one face of the film itself, so it says nothing of nucleation on another material. Its values are calculated, and use a measurement only where they say so. The precursor and the process may never have been tried, and volatility wasn't calculated. * marks an adsorbed species, (g) a gas and (s) a solid. Formulas show which atoms are joined, and no multiple bonds.", "caveat": "In rev-vdW-DF2's tests of this slab with Cl, CO and an adatom, a finer k-mesh than the energies' moved an energy of adsorption by up to 0.010 eV (0.7%), a wider cell (where the site was the same) by 0.01 eV (0.8%), and more held layers by 0.04 eV (3.3%), where the percentages are of those energies' mean size. By rev-vdW-DF2's static energies this ending would take up more Si even at the film's Si-poor limit, so a lone fragment here binds to a face that would probably be partly covered. The solid TiSi2 of a cycle's reactions is the usual form, against which this one's static energy is -0.015 eV an atom in rev-vdW-DF2. The film is taken to be this form of the crystal, though it may grow in another, or be amorphous.", "series": ["Thermal ALD on C49-TiSi₂(021) with SiH4 and then H2, in which the metal's precursor changes", "Thermal ALD on C49-TiSi₂(021) from TiI4, in which the co-reactant changes", "Thermal ALD from TiI4 and SiH4 and then H2, in which the film or its face changes"], "conditions": "TiI4 at 10 Pa for 2 s, then SiH4 at 100 Pa for 10 s, then H2 at 100 Pa for 10 s, each followed by 5 s in vacuum.", "method": {"slab": "The slab was cut from the crystal at rev-vdW-DF2's lattice (a = 3.537, b = 13.585, c = 3.572 Å), and is 8.6 Å thick, with its lowest 56% of atoms held and Si outermost. In rev-vdW-DF2 it had the lowest surface energy, by only 0.1%, of 34 endings of 9 low-index faces that aren't polar, each in its smallest cell, at chemical potentials midway between those of the film's equilibria with its two neighbouring solids.", "dft": "Plane-wave PAW DFT in our DFT code. Each adsorbed fragment and each step was calculated alone on a slab about 11 to 14 Å wide. Learned potentials proposed poses and paths, and rev-vdW-DF2 gave the structures and the adsorbates' harmonic vibrations. r²SCAN+rVV10, optB88-vdW and RPBE are single points on those. optB88-vdW is close kin to rev-vdW-DF2, so their agreement shows little. RPBE has no dispersion, and can leave a molecule unbound on those structures, which acts as a false barrier to its landing, so its kinetics means little for bulky precursors.", "network": "The steps were listed by rule: the loss of each ligand, the scissions of small fragments, chosen transfers of H and of ligands, and the ways to volatile products. A step outside that list may be faster. A metal complex or silane that any of our cycles doses is taken only in the pose in which it lands, even where a step makes it on the face. Some have a form that is lower by 0.2 to about 2 eV, so such a step can be far too slow.", "rates": "Harmonic transition-state theory, on the adsorbates' own modes less a saddle's lowest, with those under 50 cm⁻¹ raised to that, and ideal gases with their full entropy. There's no tunnelling, and equivalent paths count once. Diffusion and a molecule's landing in its adsorbed state are assumed to have no barrier. An atom joins or leaves a solid, with no barrier, as a bare adatom. On a flat face a lone one usually lies well above the solid, so the last ligand may leave more easily at a real step or island. A metal atom can also do so with one of the face's O, as at a kink, and in a further run with one halogen. Either can give etching, which may or may not be real. Where DFT's layers of a compound film's own elements, or of Al or Zn, gather into islands, atoms also pass straight between those and the solids, which can speed etching as well as growth, though a step's values are a lone adatom's. Other atoms first have to leave theirs.", "simulation": "Our own mean-field rate equations, with 15 sites a nm² and nothing fitted to measurements, ran from the clean face for up to 100 cycles. Residues can go on building up for thousands, so even a growth that isn't marked as still changing may later fall, or stop. By-products never return, one with a metal, Si or B but no C or H leaves no faster than its vapour pressure in that functional allows (where it isn't also a reactant, and the calculated solids and 100 Pa of O2 can make it up; RPBE's is often many powers of ten above the others', and can give false etching), and the face keeps its structure. In a cycle, residues stay on top and block the face, and a solid that their chemical potentials favour is only noted. The precursor was also run by itself, on the steps that all its cycles on this face share, and once more with its metal's carbides, nitrides, oxides and phosphides free to grow and one atomic layer of the film within reach. Any carbon of its own can also become graphite, with no barrier, in a third such run, and in no other. In those three its own O, and its N except on a nitride, are crowded as its other fragments are. No other solid has a surface of its own, so the model can miss the growth of an oxide that ends a real window. The cycles ended sooner only where they repeated exactly, or were very slow to integrate. Any others are marked as still changing if their deposit varied by over 5% plus 0.005 atoms a nm² in the last 30, unless they swing. A swing's mean can depend on the time steps. The metal and each calculated compound of the film's two elements can grow, with no barrier to nucleation or to mixing, though a bare metal atom reaches a compound only through its pure solid, and one atomic layer of the earlier film can react in each cycle, or in the whole of a reactant's run by itself. Many windows rest on that depth. Si or B that nothing takes up stays adsorbed, so its dose limits itself by assumption. Bare foreign adatoms that are under 1e-20 a site name no solid, unless the face also holds islands of them, or bare carbon chains. A gas whose solids weren't calculated is assumed to have another halide's vapour pressure: TiI3 takes TiBr3's. In rev-vdW-DF2 at 300 °C, 37 pairs of one metal's like chlorides, bromides and iodides, of which at least one was under 100 Pa, differed by a mean 0.8 powers of ten (6% of the free energy of vaporisation), and Mo's and Rh's fluorides by up to 4.", "crowding": "A fragment's binding weakens as in DFT's layers of it, or of one with the same two or more atoms other than H, and steeply beyond the densest, which a small cell can make too sharp for a large ligand. Any other, and NH3, is raised by the layer's spreading pressure times its van der Waals footprint, and if it's volatile by at most its binding. Any attraction in DFT's layers is left out, unless single atoms gather into islands. A gas with a calculated vapour pressure counts as volatile above 1e-4 Pa, a sharp switch that can itself start or stop the growth. Only this cycle's own layers lend their curves, so another cycle on this face may crowd the same fragment differently. A molecule that may lie on top of the layer takes almost no room, so one that evaporates slowly can pile up past a layer. A metal complex's saddle is raised as its reactants are, and any other by the mean of its two sides. There are no hydrogen bonds between unlike species, so NH3 and H2O are hindered too much. In 5678 of our rev-vdW-DF2 calculations of a fragment or a saddle in a layer of another, made after this rule was chosen, the mean rise was 0.52 eV, and 0.80 eV by this rule, whose mean error was 0.50 eV (77% of the rises' mean size). 40% of those layers were of O, CO, Cl or F, and 75% on pure metals. A full layer can jam, since a step's products need their whole size in it, which can give a false lack of growth. Growth can be very sensitive to those sizes: making one residue 7% smaller cut one cycle's a hundredfold, and giving fragments that differ only in H their own sizes, in place of one, moved some onsets by over 200 K, in several functionals alike. The model also assumes that H crowds only H, that bare metal atoms crowd only each other, that a co-reactant's own O, N, halogen, Si, B, Al or Zn species crowd only each other (but for O beside a halide or oxide precursor), and that all the rest crowd each other. In DFT's layers those groups do crowd each other. The assumption stands in for a real layer's defects and for reactions on top of it, so the groups' amounts can add up to more than a real face holds. One further run has a single group."}, "checks_against_measurements": ["This model missed our pass mark against published processes (70% of each outcome right, and temperatures within 50 K, better than guessing their median and 75% in order). So did an earlier version, whose cases guided its changes. It ran at its own doses, on flat faces, and is fitted to no case, but wasn't built blind to any. Growth counted, self-limited or not, at any temperature that the paper tried, unless one foreign solid stayed favoured. The figures are rev-vdW-DF2's. Its new cases are too few for a pass. Of 6 processes that grew the metal, it grew it in 3, but all of those are just old cases with one more dose. In 6 that grew an oxide or a nitride, it grew no metal, but nothing else either. For 7 precursors, its temperatures of decomposition were a mean 219 K from the published ones (42% of the absolute temperature; +162 K with its sign), or 120 K (23%; +40 K) if their carbon can become graphite, against 85 K for guessing their median. Many of the published ones are only upper bounds, and one is disputed. On the old cases, which are no test of the changes, it grew the metal in 19 of the 24 that did (RPBE in 4, and rev-vdW-DF2 in 2 if every adsorbate crowds every other), and wrongly in 3 of the 11 that didn't. It was off by 78 K (16%; +58 K) in 18 lowest reported temperatures of growth, against 47 K for guessing, and by 267 K (50%; +255 K) in 8 of decomposition, or 126 K (24%; +37 K) with graphite, against 86 K. Temperatures outside 50 to 650 °C count as those ends, and without graphite 9 of the 15 precursors didn't decompose below 650 °C. Most of the processes that grew the metal burn the ligands of Ru, Rh or Ir, and none confirms the model's growth from a chloride, or of a silicide or an aluminide.", "The model also missed our pass mark on published processes for Co, Cu, Ni, Pt, W and four nitrides, with no silicide or aluminide among them. They were listed beforehand, but the model was then changed after runs on closely related cycles, and a few weren't calculated. In rev-vdW-DF2 it grew the metal in 13 of 15 that did (7 if every adsorbate crowds every other, and 4 in RPBE), though two of those were only a Cu precursor's own decomposition. The count stayed at 13 until more of nitrogen's steps were added, which made it 14, but that came after these results had been seen, so the gain is no test. It grew the metal in just 2 of 12 more that had been set aside as poorer tests. It grew a conducting nitride in 2 of 10 that did, and only from 450 °C. Of 28 that gave an oxide, another nitride or nothing, it wrongly grew the conductor in 11 (4 with that crowding), and nothing in 14. With O₂ or O₃ as the only co-reactant, all 12 processes of Co, Cu, Ni and W really gave oxides, but it gave the metal in 7. It was off by a mean 122 K (23% of the absolute temperature; +89 K with its sign) in 11 lowest reported temperatures of growth, most of all on the nitrides, against 79 K for guessing their median. In 11 temperatures of decomposition, many only bounds and none on Cu or Ni, it was off by 264 K (51%; +264 K), or 135 K (26%; +84 K) with graphite, against 66 K. Those figures count as 650 °C the 2 that didn't grow below that, and the 7 that didn't decompose (1 with graphite).", "Against the tabulated enthalpies of 26 whole reactions of 12 precursors (halides, carbonyls and RuO₄), for each molecule of precursor, the mean absolute error was 1.57 eV (47% of the mean size) in rev-vdW-DF2, 1.59 (47%) in r²SCAN+rVV10, 1.94 (57%) in optB88-vdW and 1.76 (52%) in RPBE. Every one was too far uphill in every method, so the methods' spread doesn't show this error. VASP repeated three of them in all but RPBE, and was a further 0.05 to 0.36 eV uphill (2% to 13% of the error). In rev-vdW-DF2, 93 differences between them of over 0.3 eV (5.1 on average) were 15% off, and 95% had the right sign. So rev-vdW-DF2 missed our pass mark (0.5 eV and 15%). For 3 that burn two precursors' ligands, the mean absolute error was 5.53 eV (8.9% of the mean size) in rev-vdW-DF2, 4.46 (7.1%) in r²SCAN+rVV10, 5.67 (9.1%) in optB88-vdW and 4.88 (7.8%) in RPBE. So rev-vdW-DF2 missed our pass mark (the same).", "Against 15 barriers of small molecules on Ru, Rh, Ir and NiAl, derived from measurements (three are those of functionals that match molecular beams, one of them RPBE), the mean absolute error was 0.41 eV (46% of the mean size) in rev-vdW-DF2, 0.50 (55%) in r²SCAN+rVV10, 0.35 (39%) in optB88-vdW and 0.16 (18%) in RPBE. On average rev-vdW-DF2 put the 7 from the gas 0.56 eV (77%) too low, the 5 splittings on the surface 0.29 eV (31%) too low and the 3 recombinations 0.28 eV (22%) too high. In rev-vdW-DF2, 29 differences between them of over 0.2 eV (0.87 on average) were 58% off, and 86% had the right sign. So rev-vdW-DF2 missed our pass mark (0.2 eV and 25%, with differences under 50% off and 85% right in sign). RPBE met it. Trends between faces are barely tested. No measured case had a halogen, a precursor or a large ligand, or was on Mo or a silicide.", "Against 9 binding energies of H, O and small molecules on Ru, Rh and Ir, derived from measurements, the mean absolute error was 0.33 eV (29% of the mean size) in rev-vdW-DF2, 0.49 (43%) in r²SCAN+rVV10, 0.33 (29%) in optB88-vdW and 0.29 (25%) in RPBE. In rev-vdW-DF2, all of them were too strong. RPBE's error is mostly that of NH₃ and two alkanes, which it binds too weakly or not at all. In rev-vdW-DF2, 7 differences between them of over 0.2 eV (0.61 on average) were 25% off, and 100% had the right sign. So rev-vdW-DF2 missed our pass mark (0.2 eV and 25%, with differences under 50% off and 85% right in sign). Trends between faces are barely tested. No measured case had a halogen, a precursor or a large ligand, or was on Mo or a compound."], "this_network": {"fragments": 25, "steps": {"with a saddle": 30, "with no saddle on their lowest proposed path": 1, "with an estimated top": 3, "dropped, since a fragment of theirs falls apart by itself": 1}, "layers": 6}, "how_steps_are_given": "Each functional's list is the reaction energy and the barrier (electronic, in eV), and log10 of the rate constant per second at 200, 300 and 400 °C. All are for the bare face, and count from reactants that lie apart, so crowding changes them. A rate is the constant times each reactant's coverage, and a landing's is for one site at its dose's pressure. The bonds and the prefactor are rev-vdW-DF2's, and the prefactor goes with the electronic barrier at 300 °C. The lists of fastest steps rank only scissions, chosen transfers and desorption, and not additions or most other reverse steps, which may be faster.", "cycle": {"simulation": "rev-vdW-DF2's at 325 °C", "outcome": "self-limited growth", "its last cycle's balance for each Ti atom, to two figures, without traces but with side reactions, which an endless supply of gas can make huge": "TiI4(g) + 3.8 SiH4(g) → TiSi2(s) + 1.8 SiI2(g) + 7.4 H2(g) + 0.38 HI(g)", "route": "One closed route along that cycle's net flows, for one unit of TiSi2. Others run beside it, so its net reaction needn't be the balance. On balance this route takes up no H2.", "net": {"reaction": "TiI4(g) + 4 SiH4(g) → TiSi2(s) + 2 SiI2(g) + 8 H2(g)", "electronic energy, and free energy at 200, 300 and 400 °C with each gas at 1 bar, in eV": {"rev-vdW-DF2": [2.23, -0.85, -1.43, -2.02], "r²SCAN+rVV10": [3.1, 0.02, -0.56, -1.15], "optB88-vdW": [2.8, -0.28, -0.85, -1.45], "RPBE": [2.75, -0.34, -0.91, -1.51]}, "agreement": "The functionals agree on the sign at 300 °C, where they differ by up to 0.87 eV, or 93% of its mean size.", "by_other_methods": {"about": "Enthalpy at 298 K, partly from measurement. The gases and the solid's free atoms are in each method, in Gaussians, with rev-vdW-DF2's vibrations. The atoms condense by their elements' measured enthalpies of sublimation (CRC Handbook, 2000), and a compound forms from its elements in rev-vdW-DF2. It has no spin–orbit coupling, whose lowering of a heavy atom would put deposition further downhill. No rate or simulation uses it. Against the tabulated enthalpies of 12 reductions of gaseous halides and oxides by H₂, the mean absolute error was 0.46 eV (20% of the mean size) in ωB97M-V, 0.55 (23%) in ωB97M(2) and 0.35 (15%) in CCSD(T). So ωB97M-V missed our pass mark (0.5 eV and 15%). On the 26 reactions by which the slabs' methods were checked, the mean absolute error was 0.72 eV (21% of the mean size) in ωB97M-V, 0.85 (25%) in ωB97M(2) and 0.32 (9.4%) in CCSD(T). On the 3 that burn ligands, the mean absolute error was 1.68 eV (2.7% of the mean size) in ωB97M-V, 1.68 (2.7%) in ωB97M(2) and 0.32 (2.1%) in CCSD(T) (on the 1 that gave a value). No scored case had Rh or Ir.", "enthalpy_at_25_°C_eV": {"CCSD(T)": 2.06, "ωB97M-V": 1.37, "ωB97M(2)": 2.41}}}, "doses": [{"dose": "TiI4", "sum": "TiI4(g) + 4 Si* → TiSi2(s) + 2 SiI2(g)", "steps": [{"step": "TiI4(g) → TiI4*", "rev-vdW-DF2": [-2.01, 0.0, 3.5, 3.5, 3.5], "r²SCAN+rVV10": [-2.07, 0.0, 3.5, 3.5, 3.5], "optB88-vdW": [-1.94, 0.0, 3.5, 3.5, 3.5], "RPBE": [-0.15, 0.0, -0.7, -0.7, -0.7]}, {"step": "TiI4* → TiI3* + I*, with no saddle by assumption", "note": "Many starts of TiI4* fell apart as they relaxed on the learned potential PET-MAD, so the simulation lets it split and rejoin with no saddle, beside any path that has one. DFT didn't test that.", "reaction_energy_eV": {"rev-vdW-DF2": -0.66, "r²SCAN+rVV10": -0.62, "optB88-vdW": -0.51, "RPBE": -0.58}}, {"step": "TiI3* → TiI2* + I*", "rev-vdW-DF2": [-0.39, 0.24, 9.9, 10.4, 10.7], "r²SCAN+rVV10": [-0.5, 0.29, 9.4, 10.0, 10.3], "optB88-vdW": [-0.39, 0.24, 10.0, 10.4, 10.7], "RPBE": [-0.57, 0.18, 10.6, 10.9, 11.1], "bonds_at_the_saddle": "Ti–I 3.08 Å", "log10_prefactor": 12.5}, {"step": "TiI2* → TiI* + I*", "rev-vdW-DF2": [-0.17, 0.41, 8.0, 8.7, 9.3], "r²SCAN+rVV10": [-0.29, 0.45, 7.6, 8.4, 9.0], "optB88-vdW": [-0.18, 0.41, 8.0, 8.8, 9.3], "RPBE": [-0.21, 0.45, 7.5, 8.4, 9.0], "bonds_at_the_saddle": "Ti–I 2.97 Å", "log10_prefactor": 12.4}, {"step": "TiI* → Ti* + I*", "rev-vdW-DF2": [0.5, 0.76, 4.2, 5.6, 6.6], "r²SCAN+rVV10": [0.49, 0.85, 3.2, 4.8, 5.9], "optB88-vdW": [0.58, 0.79, 3.8, 5.3, 6.3], "RPBE": [0.71, 1.06, 1.0, 2.9, 4.3], "bonds_at_the_saddle": "Ti–I 3.01 Å", "log10_prefactor": 12.3}, {"step": "Si* + I* → SiI*", "times": "2", "rev-vdW-DF2": [0.3, 0.7, 4.7, 6.0, 7.0], "r²SCAN+rVV10": [0.35, 0.83, 3.4, 5.0, 6.0], "optB88-vdW": [0.33, 0.76, 4.1, 5.5, 6.5], "RPBE": [0.04, 0.52, 6.7, 7.7, 8.4], "bonds_at_the_saddle": "Si–I 3.19 Å", "log10_prefactor": 12.2}, {"step": "SiI* + I* → SiI2*", "times": "2", "rev-vdW-DF2": [0.86, 0.86, 3.2, 4.8, 6.0], "r²SCAN+rVV10": [1.04, 1.04, 1.3, 3.2, 4.6], "optB88-vdW": [0.79, 0.79, 4.0, 5.5, 6.5], "RPBE": [0.97, 0.98, 2.0, 3.8, 5.1], "bonds_at_the_saddle": "Si–I 3.16 Å", "log10_prefactor": 12.4}, {"step": "SiI2* → SiI2(g)", "times": "2", "rev-vdW-DF2": [2.36, 2.36, -7.1, -2.9, 0.0], "r²SCAN+rVV10": [2.58, 2.58, -9.4, -4.8, -1.6], "optB88-vdW": [2.27, 2.27, -6.1, -2.1, 0.7], "RPBE": [1.3, 1.3, 4.2, 6.5, 8.0], "log10_prefactor": 17.9}, {"step": "Ti* → Ti(s)", "reaction_energy_eV": {"rev-vdW-DF2": 0.47, "r²SCAN+rVV10": 0.6, "optB88-vdW": 0.43, "RPBE": 0.49}}, {"step": "1/2 Ti(s) + Si* → 1/2 TiSi2(s)", "times": "2", "reaction_energy_eV": {"rev-vdW-DF2": -0.81, "r²SCAN+rVV10": -0.82, "optB88-vdW": -0.71, "RPBE": -0.78}}]}, {"dose": "SiH4", "sum": "4 SiH4(g) → 8 H2(g) + 4 Si*", "steps": [{"step": "SiH4(g) → SiH4*", "times": "4", "rev-vdW-DF2": [-0.22, 0.0, 5.0, 4.8, 4.7], "r²SCAN+rVV10": [-0.21, 0.0, 4.9, 4.8, 4.7], "optB88-vdW": [-0.21, 0.0, 4.9, 4.7, 4.6], "RPBE": [0.32, 0.32, -0.7, 0.1, 0.7]}, {"step": "SiH4* → SiH3* + H*", "times": "4", "rev-vdW-DF2": [-1.15, 0.08, 12.1, 12.1, 12.1], "r²SCAN+rVV10": [-1.35, 0.06, 12.3, 12.3, 12.3], "optB88-vdW": [-1.08, 0.15, 11.4, 11.5, 11.6], "RPBE": [-1.04, 0.13, 11.5, 11.7, 11.8], "bonds_at_the_saddle": "Si–H 1.80 Å", "log10_prefactor": 12.8}, {"step": "SiH3* → SiH2* + H*", "times": "4", "rev-vdW-DF2": [-0.03, 0.55, 7.9, 8.8, 9.4], "r²SCAN+rVV10": [-0.17, 0.63, 7.0, 8.1, 8.9], "optB88-vdW": [0.05, 0.58, 7.6, 8.6, 9.2], "RPBE": [0.04, 0.59, 7.4, 8.4, 9.1], "bonds_at_the_saddle": "Si–H 2.31 Å", "log10_prefactor": 13.6}, {"step": "SiH2* → SiH* + H*", "times": "4", "rev-vdW-DF2": [-0.49, 0.2, 11.7, 12.0, 12.3], "r²SCAN+rVV10": [-0.51, 0.33, 10.4, 10.9, 11.3], "optB88-vdW": [-0.42, 0.29, 10.8, 11.3, 11.6], "RPBE": [-0.53, 0.17, 12.0, 12.3, 12.5], "bonds_at_the_saddle": "Si–H 2.15 Å", "log10_prefactor": 13.8}, {"step": "SiH* → Si* + H*", "times": "4", "rev-vdW-DF2": [0.02, 0.42, 8.8, 9.5, 10.0], "r²SCAN+rVV10": [-0.03, 0.46, 8.4, 9.2, 9.7], "optB88-vdW": [-0.03, 0.39, 9.2, 9.8, 10.2], "RPBE": [0.08, 0.49, 8.1, 8.9, 9.5], "bonds_at_the_saddle": "Si–H 2.14 Å", "log10_prefactor": 13.2}, {"step": "2 H* → H2*", "times": "8", "note": "Its top is the highest of several saddles.", "rev-vdW-DF2": [0.77, 0.95, 3.6, 5.5, 6.8], "r²SCAN+rVV10": [0.99, 1.16, 1.5, 3.7, 5.3], "optB88-vdW": [0.72, 0.92, 4.0, 5.9, 7.1], "RPBE": [0.57, 0.84, 4.9, 6.5, 7.7], "bonds_at_the_saddle": "H–H 0.77 Å", "log10_prefactor": 13.9}, {"step": "H2* → H2(g)", "times": "8", "rev-vdW-DF2": [0.05, 0.05, 11.1, 11.0, 11.0], "r²SCAN+rVV10": [0.04, 0.04, 11.2, 11.1, 11.0], "optB88-vdW": [0.06, 0.06, 11.0, 10.9, 10.9], "RPBE": [-0.01, 0.0, 11.7, 11.5, 11.4], "log10_prefactor": 11.5}]}]}, "competing_reactions": {"fastest_steps_of_each_reactant_and_ligand": {"TiI4*": [{"step": "TiI4* → TiI3* + I*", "rev-vdW-DF2": [-0.66, 0.03, 12.6, 12.7, 12.7], "r²SCAN+rVV10": [-0.62, 0.08, 12.0, 12.2, 12.3], "optB88-vdW": [-0.51, 0.13, 11.6, 11.8, 12.0], "RPBE": [-0.58, 0.06, 12.3, 12.4, 12.5], "bonds_at_the_saddle": "Ti–I 3.59 Å", "log10_prefactor": 12.9}, {"step": "TiI4* + Si* → TiI3* + SiI*", "rev-vdW-DF2": [-0.37, 0.41, 8.0, 8.7, 9.3], "r²SCAN+rVV10": [-0.27, 0.42, 7.9, 8.7, 9.3], "optB88-vdW": [-0.18, 0.37, 8.5, 9.2, 9.6], "RPBE": [-0.54, 0.13, 11.0, 11.2, 11.4], "bonds_at_the_saddle": "Ti–I 3.54 Å, I–Si 2.56 Å", "log10_prefactor": 12.4}, {"step": "TiI4* → TiI4(g)", "rev-vdW-DF2": [2.01, 2.01, -2.5, 1.0, 3.4], "r²SCAN+rVV10": [2.07, 2.07, -3.2, 0.4, 3.0], "optB88-vdW": [1.94, 1.94, -1.8, 1.6, 4.0], "RPBE": [0.15, 0.15, 13.0, 13.1, 13.1], "log10_prefactor": 18.6}], "SiH4*": [{"step": "SiH4* → SiH4(g)", "rev-vdW-DF2": [0.22, 0.22, 13.0, 13.1, 13.1], "r²SCAN+rVV10": [0.21, 0.21, 13.0, 13.1, 13.1], "optB88-vdW": [0.21, 0.21, 13.0, 13.1, 13.1], "RPBE": [-0.32, 0.0, 13.0, 13.1, 13.1], "log10_prefactor": 15.0}, {"step": "SiH4* → SiH3* + H*", "values": "as above"}, {"step": "SiH4* + I* → SiH3* + HI*", "note": "Its top is the highest of several saddles.", "rev-vdW-DF2": [0.69, 0.79, 4.7, 6.0, 6.9], "r²SCAN+rVV10": [0.71, 0.8, 4.6, 5.9, 6.8], "optB88-vdW": [0.69, 0.85, 4.0, 5.4, 6.4], "RPBE": [0.49, 0.71, 5.5, 6.6, 7.4], "bonds_at_the_saddle": "Si–H 2.10 Å, H–I 1.88 Å", "log10_prefactor": 12.9}], "H2*": [{"step": "H2* → H2(g)", "values": "as above"}, {"step": "H2* → 2 H*", "note": "Its top is the highest of several saddles.", "rev-vdW-DF2": [-0.77, 0.18, 8.2, 8.5, 8.7], "r²SCAN+rVV10": [-0.99, 0.16, 8.4, 8.7, 8.9], "optB88-vdW": [-0.72, 0.2, 8.0, 8.4, 8.6], "RPBE": [-0.57, 0.27, 7.2, 7.7, 8.1], "bonds_at_the_saddle": "H–H 0.77 Å", "log10_prefactor": 10.1}, {"step": "H2* + I* → HI* + H*", "rev-vdW-DF2": [1.06, 1.43, -4.4, -2.0, -0.3], "r²SCAN+rVV10": [1.06, 1.42, -4.3, -1.8, -0.1], "optB88-vdW": [1.06, 1.52, -5.4, -2.7, -0.9], "RPBE": [0.95, 1.6, -6.2, -3.4, -1.5], "bonds_at_the_saddle": "H–H 1.28 Å, H–I 1.79 Å", "log10_prefactor": 10.6}]}, "the_precursor_alone": {"about": "One dose and purge of the precursor on the clean face at 400 °C, in rev-vdW-DF2's simulation.", "gases_given_off_less_taken_up_per_nm2": {"TiI4(g)": -0.99, "TiI3(g)": 0.54, "SiI2(g)": 0.014, "I2(g)": 0.013, "I(g)": 0.0056}, "left_on_each_nm2": {"Si*": 3.8, "I*": 2.2}, "one_of_its_routes": "TiI4(g) → TiI3(g) + I*", "steps": [{"step": "TiI4(g) → TiI4*", "values": "as above"}, {"step": "TiI4* → TiI3* + I*, with no saddle by assumption", "values": "as above"}, {"step": "TiI3* → TiI3(g)", "rev-vdW-DF2": [3.08, 3.08, -13.6, -8.1, -4.3], "r²SCAN+rVV10": [2.84, 2.84, -11.2, -6.1, -2.5], "optB88-vdW": [2.88, 2.88, -11.5, -6.4, -2.8], "RPBE": [1.33, 1.33, 4.9, 7.2, 8.8], "log10_prefactor": 18.9}]}, "by_thermodynamics": {"about": "Each reactant's most favourable overall reaction by itself or with the film, whatever its rate, among the calculated solids and this network's gases, by rev-vdW-DF2's free energy at 300 °C.", "TiI4": "none", "SiH4": {"reaction": "SiH4(g) → Si(s) + 2 H2(g)", "electronic energy, and free energy at 200, 300 and 400 °C with each gas at 1 bar, in eV": {"rev-vdW-DF2": [-0.24, -0.74, -0.84, -0.94], "r²SCAN+rVV10": [-0.18, -0.69, -0.78, -0.88], "optB88-vdW": [-0.2, -0.7, -0.8, -0.9], "RPBE": [0.0, -0.51, -0.6, -0.7]}, "agreement": "The functionals agree on the sign at 300 °C, where they differ by up to 0.24 eV, or 32% of its mean size."}, "H2": "none"}, "decomposition_in_the_gas": {"method": "Single points in Gaussian bases in our DFT code, on PBE0-D3(BJ) structures, for the single steps that a search with the learned potential OrbMol-v2 found likeliest. Saddles have transition-state theory's rates, and bonds that break without one a ceiling, from rejoining at every collision. The rates are for 10 Pa of the vapour in 100 Pa of N2, and are forward ones alone, so less is lost where the products rejoin. Surfaces, chains and routes of several steps aren't counted, and can be far faster. Against 5 measured rates of silanes' and aluminium alkyls' eliminations at high pressure, the rates were off by a mean factor of 18.1 in ωB97M-V, 19.8 in PBE0-D3(BJ) and 86.0 in r²SCAN-D4. As free-energy barriers, in ωB97M-V, 8 differences between them of over 0.2 eV (0.68 on average) were 29% off, and 100% had the right sign. So ωB97M-V missed our pass mark (tenfold, with differences under 50% off and 85% right in sign). No transition metal's rate was checked, nor the slowing at low pressure. These rates aren't in the simulation.", "TiI4": {"fastest_at_400_°C": "TiI4 → TiI3 + I", "doubts": ["Some of these results are doubtful; see the notes after them."], "log10 of a ceiling on the calculated channels' forward rate per second at 200, 300 and 400 °C": {"ωB97M-V": [-5.8, -2.7, -0.6], "PBE0-D3(BJ)": [-9.5, -5.7, -3.1], "r²SCAN-D4": [-12.3, -7.9, -4.9], "ωB97M(2)": [-12.8, -8.3, -5.2], "CCSD(T)": [-11.4, -7.2, -4.3]}, "notes_on_the_results": {"doubts": ["ωB97M-V's energy of TiI4 → TiI3 + I is 59 kJ/mol below CCSD(T)'s 280 (both electronic), so the main value is unsure."]}}, "SiH4": {"fastest_at_400_°C": "SiH4 → SiH2 + H2", "doubts": ["This molecule is one of the check's. At 837 °C and high pressure, ωB97M-V's rate for single molecules is 7.4 times too slow."], "log10 of the calculated channels' forward rate per second at 200, 300 and 400 °C": {"ωB97M-V": [-13.9, -9.4, -6.3], "PBE0-D3(BJ)": [-14.8, -10.2, -6.9], "r²SCAN-D4": [-15.2, -10.5, -7.2], "ωB97M(2)": [-14.9, -10.2, -7.0], "CCSD(T)": [-14.4, -9.8, -6.7]}}, "H2": {"fastest_at_400_°C": "H2 → 2 H", "log10 of a ceiling on the calculated channels' forward rate per second at 200, 300 and 400 °C": {"ωB97M-V": [-39.8, -31.6, -25.8], "PBE0-D3(BJ)": [-38.0, -30.1, -24.5], "r²SCAN-D4": [-39.4, -31.3, -25.6], "ωB97M(2)": [-39.8, -31.6, -25.8], "CCSD(T)": [-40.2, -31.9, -26.1]}}}}, "simulated_growth": {"about": "Simulated every 25 °C. Growth is the metal's atoms a nm² in the last cycle, and counts from 0.15. It's unlimited, as in chemical vapour deposition, if it's over 30 or if a dose of the precursor by itself still deposits over a quarter as much after 200 to 1,900 s of it, on the shared steps, which lack any traps or routes that this cycle's add. That deposit may then still be changing, by tenfold or more. What one reactant deposits otherwise is named at about that share, and etching is a net loss of the metal. Such rates assume an endless supply of gas. Self-limited growth needn't be saturated, since the cycle may clear the residues that stop a reactant by itself. A window is where growth is self-limited, the metal's share of the deposit is within 9 at.% of the film's, the precursor doesn't go on depositing with its residues, and no foreign solid is named. One is named only if it's favoured at the end of every dose (in unlimited growth, of the precursor's), among the elements and the incomplete set of compounds, nearly all binary, that were calculated. The face also has to hold over one atom a nm² of each of its foreign elements, even if only in whole ligands, so a solid may be favoured within a window too. Of several, the one that gains most for each of its atoms is named, though another may be more stable. All four functionals put every checked deposition from a halide, a carbonyl or RuO4 too far uphill, by about half of its enthalpy's mean size, so a lack of growth, or etching, may be false even where they agree.", "rev-vdW-DF2": {"°C": [100, 150, 200, 250, 300, 350, 400], "Ti in a cycle": [0, 0, 0.058, 0.44, 1.3, 1.3, 1.9], "Si in a cycle": [0, 0.0054, 0.12, 0.87, 2.5, 2.6, 3.8], "Ti from the precursor alone": [0.014, 0, 0, 0, 0, -0.016, "etches all within reach"], "at_200_°C_where_the_cycles_give_no_growth": {"left_on_each_nm2": {"Si*": 12, "I*": 6.2, "SiI*": 1.4}, "most_limiting_step": "SiH4* → SiH3* + H*, in the dose and purge of SiH4. Its barrier on the bare face is 0.08 eV. Made ten times faster both ways, it raises the growth a few cycles later from 0.058 to 0.13, the most of 6 tried that pile up no residue. Over the last 20 of 200 more cycles the mean growth is 0.13 with that haste, and 0.058 without."}}, "r²SCAN+rVV10": {"°C": [100, 150, 200, 250, 300, 350, 400], "Ti in a cycle": [0, 0, 0, 0.042, 0.23, 1.0, 0.92], "Si in a cycle": [0.0053, 0, 0.0056, 0.085, 0.46, 2.0, 1.8], "Ti from the precursor alone": [0, 0, 0, -0.015, -0.013, "etches all within reach", "etches all within reach"], "at_275_°C_where_the_cycles_give_no_growth": {"left_on_each_nm2": {"Si*": 12, "I*": 5.9, "SiI*": 1.1}, "most_limiting_step": "SiI2* → SiI2(g), in the dose and purge of SiH4. Its barrier on the bare face is 2.58 eV. Made ten times faster both ways, it raises the growth a few cycles later from 0.12 to 0.2, the most of 10 tried that pile up no residue. Over the last 20 of 200 more cycles the mean growth is 0.2 with that haste, and 0.12 without."}}, "optB88-vdW": {"°C": [100, 150, 200, 250, 300, 350, 400], "Ti in a cycle": [0, 0, 0.058, 0.43, 0.7, 1.1, 1.9], "Si in a cycle": [0, 0, 0.12, 0.87, 1.4, 2.1, 3.8], "Ti from the precursor alone": [0.0084, 0, 0, 0, 0, -0.026, "etches all within reach"], "at_200_°C_where_the_cycles_give_no_growth": {"left_on_each_nm2": {"Si*": 12, "I*": 6.3, "SiI*": 1.2}, "most_limiting_step": "SiI2* → SiI2(g), in the dose and purge of SiH4. Its barrier on the bare face is 2.27 eV. Made ten times faster both ways, it raises the growth a few cycles later from 0.058 to 0.14, the most of 8 tried that pile up no residue. Over the last 20 of 200 more cycles the mean growth is 0.13 with that haste, and 0.058 without."}}, "RPBE": {"outcomes": {"50 to 400 °C": "no growth of TiSi2", "425 to 450 °C": "etching", "475 to 525 °C": "no growth of TiSi2", "550 °C": "self-limited growth, off the film's composition", "575 °C": "self-limited growth", "600 to 625 °C": "self-limited growth; a dose converts or removes nearly all of the main solid within reach, so the amounts may depend on that assumed depth", "650 °C": "self-limited growth"}, "°C": [100, 150, 200, 250, 300, 350, 400], "Ti in a cycle": [0, 0, -0.013, -0.011, -0.012, -0.038, -0.1], "Si in a cycle": [0, 0, 0, -0.021, -0.025, -0.076, -0.21], "Ti from the precursor alone": [0, 0, -0.011, -0.014, -0.026, "etches all within reach", "etches all within reach"], "still_changing_in_the_last_cycle": "225 °C", "at_400_°C_where_the_cycles_give_no_growth": {"left_on_each_nm2": {"Si*": 3.8}}}}, "one_simulated_cycle": {"about": "Cycle 4 of rev-vdW-DF2's simulation at 325 °C, on each nm². Only the largest amounts are given.", "doses": [{"dose": "TiI4", "gases_given_off_less_taken_up": {"SiI2(g)": 1.6, "TiI4(g)": -1.3, "I2(g)": 0.014, "TiI3(g)": 0.0068}, "left_after_its_purge": {"Si*": 9.7, "I*": 5.1, "SiI*": 0.92}, "change_in_solids": {"TiSi2(s)": 1.3}}, {"dose": "SiH4", "gases_given_off_less_taken_up": {"H2(g)": 9.7, "SiH4(g)": -4.8, "SiI2(g)": 0.7}, "left_after_its_purge": {"Si*": 15, "I*": 4.5}, "change_in_solids": {}}, {"dose": "H2", "gases_given_off_less_taken_up": {"HI(g)": 0.47, "H2(g)": -0.24, "SiI2(g)": 0.018}, "left_after_its_purge": {"Si*": 15, "I*": 4.0}, "change_in_solids": {}}]}, "simulated_window_up_to_400_°C": {"rev-vdW-DF2": "225 to 400 °C", "r²SCAN+rVV10": "300 to 400 °C", "optB88-vdW": "225 to 400 °C", "RPBE": "none", "agreement": "The functionals disagree on whether there is one.", "rev-vdW-DF2, if every adsorbate crowds every other": "300 to 400 °C", "rev-vdW-DF2, if a metal atom can join or leave the film with one halogen, as at a kink": "225 to 400 °C"}}